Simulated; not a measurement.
{"formula": "LiCa3Si2N5", "space_group": "C2/c", "property": "spin–orbit splittings at the band edges", "method": {"name": "r²SCAN with spin–orbit coupling", "program": "dft", "known_error": "In our tests on 11 semiconductors with no atom heavier than tellurium, r²SCAN's split-off energies were typically 5% under the measured ones (in Carrier and Wei, arXiv:cond-mat/0403409), while its gaps are usually too narrow, and its spin splittings have had only one test against measurement (Sakano et al., arXiv:1205.3005)."}, "notes": ["The bands, and so the gap, were made self-consistent with spin–orbit coupling, with no atom moved.", "The crystal has an inversion, which with time reversal keeps every level twofold, so no band's spins are split.", "Coordinates of k are in the reciprocal axes of the conventional cell.", "The remaining notes are on the crystal's structure and ground state.", "The gap in r²SCAN is typically 20 to 30% too narrow, by our tests."], "structure": {"cell": {"a": 5.144, "b": 20.377, "c": 10.343, "beta": 91.19}, "sites": [["Li", "4e", 0, 0.1274, 0.25], ["Li", "4e", 0, 0.656, 0.25], ["Ca", "8f", 0.2456, 0.2851, 0.1455], ["Ca", "8f", 0.246, 0.0899, 0.6441], ["Ca", "8f", 0.2488, 0.4811, 0.632], ["Si", "8f", 0.1902, 0.1966, 0.452], ["Si", "8f", 0.2029, 0.3952, 0.9618], ["N", "8f", 0.1265, 0.3717, 0.5771], ["N", "8f", 0.1282, 0.1763, 0.088], ["N", "8f", 0.2281, 0.2259, 0.6163], ["N", "8f", 0.2335, 0.033, 0.1223], ["N", "8f", 0.2354, 0.4021, 0.13]], "relaxed_in": "r²SCAN", "starting_structure": "a calculated one from the Materials Project"}, "values": {"r²SCAN_gap_without_the_coupling_eV": 2.86, "r²SCAN_gap_with_the_coupling_eV": 2.86, "valence_top_at": "zone-boundary point k = (0, 1, 0)", "conduction_bottom_at": "near k = (0, 0.5, 0)", "valence_spin_splitting_meV": 0, "valence_spin_splitting_coefficient_α_eV_Å": 0, "conduction_spin_splitting_meV": 0, "conduction_spin_splitting_coefficient_α_eV_Å": 0}, "ground_state": {"method": "r²SCAN", "program": "dft", "energy_above_hull_meV_per_atom": 0, "magnetic_order": "none"}, "notes_on_the_results": {"notes": ["Without the coupling, neither edge is a threefold level that lies clear of the other bands, so no split-off energy is given."]}, "run_times": {"this_property": ["r²SCAN+SOC single point with band energies (44 atoms, 20 k-points, with a search for the band edges over many further k-points): 58 s on 16 vCPUs (AMD EPYC)."]}}